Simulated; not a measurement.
{"formula": "Rb3CeNp3S8", "space_group": "R-3m", "property": "relaxed structure and formation energy", "method": {"name": "r²SCAN+rVV10", "program": "dft", "known_error": "On compounds of Pa to Cm in our tests, with or without rVV10, it missed over 50 measured formation enthalpies by 0.07 to 0.08 eV per atom and 147 volumes by 2.2% on average."}, "notes": ["A learned potential took the relaxation's first steps, and DFT finished it. No distortion of lower symmetry was looked for, except any that an order of spins or orbitals brings, so the crystal may be unstable against one.", "The values with spin–orbit coupling rest on a further run, with no atom moved and the spins started along c. All the others leave it out. With Pa to Cm we haven't tested the coupling's effect on the formation energy against measurement, and it can differ much between functionals and between programs.", "The hull is built from a list of measured and predicted phases of these elements, in the same method. Most of those were relaxed by a learned potential and then loosely by DFT, which in a few left the potential's cell as it was.", "In our tests the cohesive energies of Th to Cm missed by up to 1 eV per atom.", "The states at the Fermi level are averaged over about 0.1 eV.", "A label such as S1 counts that element's sites, in the structure's order.", "The formation energy is relative to bcc Rb, fcc Ce, α-Np and orthorhombic S₈.", "Our list of phases has no other structure of this formula, so none was compared.", "r²SCAN leaves the 4f electron of trivalent Ce at the Fermi level, which can make an insulator a metal. A partly filled 4f shell has several states in r²SCAN, and a calculation can end in one that is up to 0.1 eV per atom above the lowest.", "A partly filled 5f shell has several states in r²SCAN, and a calculation can end in one that is up to 0.1 eV per atom above the lowest, with another gap and another ranking of the magnetic orders.", "The moments on neptunium are the spins alone, without the orbital moment, which opposes the spin and is usually as large or larger. The real moments on neptunium, and their order, may be quite different, or they may vanish.", "Neptunium has no stable isotope, so this crystal is radioactive.", "r²SCAN+rVV10 can give a metal moments that are too large, or that the real one lacks, and can choose the wrong order.", "The moment on Ce is the spin alone, without the orbital moment, which opposes the spin and is usually larger."], "caution": "Some of these results are doubtful; see the notes after them.", "structure": {"cell": {"a": 8.238, "c": 22.997}, "sites": [["Rb", "9d", 0.5, 0, 0.5], ["Ce", "3a", 0, 0, 0], ["Np", "9e", 0.5, 0, 0], ["S", "6c", 0, 0, 0.2689], ["S", "18h", 0.1657, 0.8343, 0.6028]], "relaxed_in": "r²SCAN+rVV10", "before_relaxation": {"source": "a calculated one from the Alexandria database", "space_group": "R-3m", "cell": {"a": 8.191, "c": 23.307}, "sites": [["Rb", "9d", 0.5, 0, 0.5], ["Ce", "3a", 0, 0, 0], ["Np", "9e", 0.5, 0, 0], ["S", "6c", 0, 0, 0.2711], ["S", "18h", 0.1642, 0.8358, 0.6043]]}}, "values": {"formation_energy_eV_per_atom": -1.964, "energy_above_hull_meV_per_atom": 14, "cohesive_energy_eV_per_atom": 5.04, "band_gap_eV": 0.0, "states_at_fermi_level_per_eV_per_atom": 0.55, "unenhanced_sommerfeld_coefficient_mJ_per_K2_per_mol_of_atoms": 1.31, "density_g_per_cm3": 5.03, "volume_Å3_per_atom": 30.04, "magnetic_order": "ferromagnetic", "kind_of_order_is_decided_in_this_method": true, "net_moment_μB_per_formula_unit": 12.0, "formation_energy_with_spin_orbit_eV_per_atom": -1.935, "band_gap_with_spin_orbit_eV": 0.0, "states_at_fermi_level_with_spin_orbit_per_eV_per_atom": 0.56, "dimensions_of_bonding": 3, "is_polar": false, "nearest_neighbours_Å": {"Np–S": 2.79, "Ce–S": 2.81, "Rb–S": 3.34}, "neighbours": {"Rb": "6 S (2 at 3.34 and 4 at 3.36 Å) [RbS₆ octahedron, angles 76 to 104°]", "Ce": "6 S at 2.81 Å [CeS₆ octahedron, angles 85 to 95°]", "Np": "6 S (4 at 2.79 and 2 at 2.80 Å) [NpS₆ octahedron, angles 85 to 95°]", "S1": "3 Np at 2.80 Å and 3 Rb at 3.34 Å", "S2": "2 Np at 2.79 Å, 1 Ce at 2.81 Å and 2 Rb at 3.36 Å"}, "lowest_mixture_of_other_formulas": [{"formula": "RbCeS2", "space_group": "R-3m", "share_of_atoms": 0.267, "formation_energy_eV_per_atom": -2.128, "structure_is_from": "the Materials Project"}, {"formula": "RbNpS2", "space_group": "R-3m", "share_of_atoms": 0.267, "formation_energy_eV_per_atom": -1.922, "structure_is_from": "Alexandria"}, {"formula": "Np3S5", "space_group": "Pnma", "share_of_atoms": 0.267, "formation_energy_eV_per_atom": -2.07, "structure_is_from": "the Materials Project"}, {"formula": "Rb2NpS3", "space_group": "C2/m", "share_of_atoms": 0.2, "formation_energy_eV_per_atom": -1.73, "structure_is_from": "Alexandria"}], "energy_above_that_mixture_meV_per_atom": 14}, "notes_on_the_results": {"notes": ["Through its 6 S, Ce shares edges with 6 Np. Through its 6 S, Np shares edges with 2 Ce and 4 Np. That count leaves out Rb.", "Its Fermi level lies about 0.2 eV below a gap of about 0.5 eV, with 1 hole between them for every 15 atoms. r²SCAN puts the filled 5f levels of neptunium too high and the empty ones too low, which can close a gap, and then makes its magnetic order unreliable."]}, "run_times": {"relaxation_and_ground_state": ["The learned potential PET-OMat, first guess at the structure, which DFT may not use (15 atoms): 8 s on 4 vCPUs (AMD EPYC).", "r²SCAN+rVV10 single point, 2 runs (15 atoms, spin-polarised): 2.5 min (3×3×3 k-mesh, light settings) and 7.6 min (25 k-points) on 4 vCPUs (Intel Xeon).", "r²SCAN+rVV10 single point, 15 runs (spin-polarised): from 55 s (30 atoms, 49 k-points, light settings) to 35 min (30 atoms, 54 k-points, light settings) on 16 vCPUs, summing to 79 min.", "r²SCAN+rVV10 single point (60 atoms, 64 k-points, spin-polarised, light settings): 2.4 h on 32 vCPUs (Intel Xeon).", "r²SCAN+rVV10 relaxation, 3 runs (15 atoms, spin-polarised): from 7.6 min (108 k-points, 6 steps) to 16 min (96 k-points, 7 steps) on 16 vCPUs (Intel Xeon), summing to 33 min.", "r²SCAN+rVV10 single point, with its SCF unconverged (30 atoms, 54 k-points, spin-polarised, light settings): 12 min on 16 vCPUs (Intel Xeon).", "r²SCAN+rVV10 single point with band energies, 2 runs (15 atoms, 192 k-points, spin-polarised): 6.1 min (bands at 31 k-points) and 7.0 min (bands at 157 k-points) on 16 vCPUs (Intel Xeon).", "r²SCAN+rVV10 single point with density of states (15 atoms, 48 k-points, 384-point k-mesh for the density of states, spin-polarised): 3.5 min on 16 vCPUs (Intel Xeon).", "r²SCAN+rVV10+SOC single point with density of states (15 atoms, 48 k-points, 384-point k-mesh for the density of states): 49 min on 16 vCPUs (Intel Xeon).", "Together these used 129 vCPU-hours."]}}